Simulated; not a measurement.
{"property": "binding of a point defect to a dislocation", "host": "CdTe", "host_structure": "zinc-blende", "dislocation": "Frank partial of interstitial type", "burgers_vector": "1/3⟨111⟩, 3.79 Å long", "line": "⟨110⟩", "fault_plane": "{111}", "core": "Te core", "form": "a bonding that the learned potential proposed", "defect": "Cd vacancy", "series": ["Substitutes for Cd, and its vacancy, at the Frank partial of interstitial type (Te core) in CdTe, by defect", "Cd vacancy at the dislocations of CdTe, by dislocation"], "definition": "The defect's energy in the perfect crystal less that at its best place found at the core, each over the same cell without it, so that a positive value means attraction. The defect is defined by the atoms added and removed, and may take any shape. The main value has the Fermi level at the middle of each method's own gap, and on each side the charge that HSE06 makes stable there, among those found. The cores' own bands keep their filling.", "cell": "A periodic cell of 624 atoms, 18.5 Å long along the line, has two straight dislocations of opposite sign, joined by a ribbon of extrinsic stacking fault. Each lies 24 Å from the nearest other, and the cell was strained to cancel its mean stress, except along the line. The two cores are chemically unlike, and can carry opposite charges, which shifts each one's electrostatic potential. One dislocation takes the defect.", "method": "Plane-wave PAW DFT in our DFT code, at 0 K, with no vibrations or spin–orbit coupling. Every run has a cutoff of 330 eV (the middle of its fade, and below the program's default for many elements), with our DFT code's larger frozen core for Cd and Te, and Gaussian smearing of 0.01 eV. r²SCAN relaxed the structures, at its own lattice. The values in HSE06 and a dielectric-dependent r²SCAN hybrid (13.3% exact exchange, which is 1/ε∞ in r²SCAN) are single points on those. Each supercell's energy follows our DFT code's search for lower electronic states, magnetic ones included. The reference is a perfect supercell of 576 atoms with the same length along the line. Forces are under 0.02 eV/Å, at the k-point (¼, ¼, ¼). Charged cells have Kumagai and Oba's correction, with r²SCAN's static permittivity (a mean of 10.7), and the two cells are aligned by the potential at the atoms farthest from the cores. A charge counts only where our own test finds its carriers bound to the defect, and not spread through the cell or along a core. A carrier that only a hybrid's own relaxation would trap is missed.", "search": "At the core the learned potential PET-MAD made 64 relaxations, from unlike sites and from random leaps. At each charge of the main search another learned potential relaxed 44 starts. In 96 more in all, a neighbour had filled the vacancy. DFT relaxed 38 structures: the lowest of those and some sites picked for their strain or bonding, and at other charges its own lowest and some with a bond opened. The perfect crystal was searched likewise, with 13 in DFT.", "known_errors": "This kind of calculation missed its small check against measurements. In Si, r²SCAN binds neutral O 44% and neutral B 90% more strongly than measured, and neutral Au 53% more weakly, though measurements average over sites. A weaker check of sites, mostly against images of nitride alloys, passed with 9 of 10: in eight cases in GaN, AlN and diamond (four from one experiment) r²SCAN puts the solute on the observed side of the core, as its size alone would, and in GaN it picks the dislocation that gathers more Al, but not the one that gathers more Mg. Binding energies in other hosts, and the charge levels, are unchecked. In 15 repeats, a cell with 1.8 times the atoms changed r²SCAN's binding by 0.025 eV (3%) on average, and by up to 0.08 eV (20%) for a charged dopant in GaAs. In 5, a longer line changed it by 0.016 eV (1%) on average. In 29 random cases, two searches from different seeds, one twice as wide and neither with exchanges of atoms, gave main values within 0.05 eV in 25. For a vacancy and an interstitial in SiC they differed by 0.6 and 0.7 eV (19 and 66%). In 6 cases the energy at some charge differed by over 0.1 eV, so the other charges and the levels are less sure. On 67 bindings in 14 semiconductors, r²SCAN in VASP differed by 0.024 eV (2%) on average, and at most by 0.18 eV (43%), for Cu in InP. That leaves out five in which VASP ended in another spin state, and those in which it gave no value. In 58 tests of r²SCAN, PBEsol and RPBE on small cells, these settings gave forces within 0.5% of those at 600 eV with the default cores.", "charge": {"at_the_core": 0, "in_the_perfect_crystal": -2}, "binding_energy_eV": {"r²SCAN": 1.04, "HSE06": 1.3, "dielectric-dependent r²SCAN hybrid": 1.1}, "agreement": "All find attraction. They span 0.26 eV, or 23% of their mean size.", "by_charge": {"+2": {"r²SCAN at the core": "1 Te at 2.43 Å from the defect's middle, 0.0 μB", "r²SCAN in the perfect crystal": "1 Te + 3 Cd at 3.54–3.57 Å from the defect's middle, 0.0 μB", "binding_eV": {"r²SCAN": 1.78, "HSE06": 1.84}}, "+1": {"r²SCAN at the core": "1 Te + 1 Cd at 1.87–3.10 Å from the defect's middle, 1.0 μB, and metastable, as freeing carriers to a band gains 0.14 eV", "r²SCAN in the perfect crystal": "not calculated"}, "0": {"r²SCAN at the core": "2 Te + 1 Cd at 1.44–2.97 Å from the defect's middle, 0.0 μB", "r²SCAN in the perfect crystal": "4 Te at 2.18–2.62 Å from the defect's middle, 0.0 μB", "binding_eV": {"r²SCAN": 1.77, "HSE06": 1.73}}, "−1": {"r²SCAN at the core": "3 Te at 1.66–2.92 Å from the defect's middle, 1.0 μB", "r²SCAN in the perfect crystal": "4 Te at 2.54–2.59 Å from the defect's middle, 1.0 μB", "binding_eV": {"r²SCAN": 0.86}}, "−2": {"r²SCAN at the core": "4 Te at 2.60–2.94 Å from the defect's middle, 0.0 μB", "r²SCAN in the perfect crystal": "4 Te at 2.55 Å from the defect's middle, 0.0 μB", "binding_eV": {"r²SCAN": 0.51, "HSE06": 0.56}}}, "charge_levels": {"about": "Transitions between the charges that count, in eV above the perfect crystal's valence edge, so with no shallow, hydrogen-like ones. HSE06 has only the charges that r²SCAN makes stable, or nearly so, in or near its gap, at the core or in the crystal. The core's are given only within the window in which the clean core stays neutral, as judged by the clean array's bands and by opening or forming a bond to trap two carriers, with like trials of one.", "r²SCAN": {"crystal's_gap": 1.17, "in_the_perfect_crystal": {"+2/0": 0.05, "0/−1": 0.14, "−1/−2": 0.3}, "window": [0.27, 1.13], "at_the_core": {"0/−2": 0.85}, "binding_eV_with_the_Fermi_level_at_the_window's_ends": [1.64, 0.51]}, "HSE06": {"crystal's_gap": 1.52, "in_the_perfect_crystal": {"+2/0": 0.34, "0/−2": 0.54}, "window": [0.33, 1.44], "at_the_core": {"+2/0": 0.39, "0/−2": 1.13}, "binding_eV_with_the_Fermi_level_at_the_window's_ends": [1.84, 0.56]}}, "by_place": {"about": "r²SCAN's binding at each unlike place that it relaxed, with the charge −2 there and in the perfect crystal. A vacancy that hopped has no volume here.", "columns": ["x from the core's middle (Å)", "y", "the clean site's volume (% over the crystal's)", "nearest atoms", "binding (eV)"], "rows": [[3.3, 3.8, 8.6, "4 Te at 2.60–2.94 Å from the defect's middle", 0.51], [4.5, -0.4, 8.6, "4 Te at 2.63–3.01 Å from the defect's middle", 0.4], [12.7, -11.6, 0.2, "4 Te at 2.54–2.56 Å from the defect's middle", 0.02, "between the dislocations"], [-0.8, 0.6, null, "2 Te + 1 Cd at 1.71–2.84 Å from the defect's middle", -0.05], [1.1, -1.8, 14.5, "3 Te at 2.17–2.81 Å from the defect's middle", -0.06], [1.5, -1.6, 14.5, "a central Te with 1 Te + 2 Cd at 2.84–2.95 Å", -0.25]]}, "structures_in_r²SCAN": {"about": "Of the main states. Atoms are given in Å from the middle of the defect, with z along the line, and at the core y normal to {111}. The crystal's nearest neighbours are 2.84 Å apart.", "clean_core": {"period_ang": 9.27, "in_9.27_ang_of_line": {"rings_of_3_4_5_or_7_atoms": {"4": 1, "5": 2, "7": 1}, "atoms_without_their_four_usual_neighbours": {"Cd bonded to 3 Te": 1, "Te bonded to 1 Cd and 2 Te": 1, "Te bonded to 2 Cd and 1 Te": 1, "Te bonded to 3 Cd": 3, "Te bonded to 3 Cd and 1 Te": 1}}, "shortest_and_longest_bonds_ang": {"Cd–Te": [2.69, 3.06], "Te–Te": [2.75, 2.81]}, "least_and_greatest_bond_angle_deg": [78, 152]}, "at_the_core": {"ang_from_the_core's_middle": 1.1, "side": "the extra half-plane's (compressed)", "nearest_atoms": "2 Te + 1 Cd at 1.44–2.97 Å from the defect's middle", "moment_added_to_the_cell_muB": 0.0, "atoms": ["Te -0.61 -1.30 -0.05", "Te 0.21 0.46 2.60", "Cd -2.89 0.57 -0.36", "Te 2.99 -2.26 -0.14", "Te -1.05 -2.89 2.20", "Te 1.19 2.51 -2.64", "Te 1.22 3.02 2.05", "Te -0.85 -2.93 -2.47", "Cd 0.11 3.96 -0.49", "Cd 2.09 -2.28 -2.70", "Te -2.66 3.42 -0.33", "Cd -2.32 1.05 3.84", "Te -4.21 0.05 2.01", "Te -3.73 0.15 -3.01"]}, "in_the_perfect_crystal": {"nearest_atoms": "4 Te at 2.55 Å from the defect's middle", "ang_off_its_site": 0.0, "host_atoms_that_moved_over_0.3_bonds": 0, "moment_added_to_the_cell_muB": 0.0, "charge_correction_eV": 0.24, "atoms": ["Te 1.20 -0.84 -2.08", "Te 1.20 -0.85 2.08", "Te 0.00 2.55 0.00", "Te -2.41 -0.85 0.01", "Cd 1.34 -3.60 -2.32", "Cd -2.68 -3.61 0.00", "Cd 2.51 3.73 0.00", "Cd -3.93 -0.06 -2.17", "Cd 3.84 -0.06 2.32", "Cd -1.25 3.73 2.18", "Cd -1.26 3.73 -2.18", "Cd 1.34 -3.61 2.33", "Cd 3.85 -0.06 -2.33", "Cd 0.09 -0.06 -4.50", "Cd -3.94 -0.06 2.18", "Cd 0.09 -0.06 4.50"]}}, "run_times": ["r²SCAN relaxation of the host alone in the dipole's cell, with a search for lower electronic states, in our DFT code (624 atoms): 90 s on one H100.", "a search of a defect's sites and shapes, with the learned potential PET-MAD, 2 runs (576 to 624 atoms): 189 to 225 s each on 16 vCPUs (AMD EPYC, Intel Xeon).", "r²SCAN relaxation of the defect in the dipole's cell, with a search for lower electronic states, in our DFT code, 38 runs (623 atoms): 91 to 607 s each on one H100.", "relaxations with a learned potential, and not DFT, 16 runs (575 to 623 atoms): 2 to 13 s each on one shared H100.", "HSE06 single point of the defect in the dipole's cell, with a search for lower electronic states, in our DFT code, 3 runs (623 atoms): 200 to 215 s each on one H100.", "HSE06 single point of the host alone in the dipole's cell, with a search for lower electronic states, in our DFT code (624 atoms): 216 s on one H100.", "r²SCAN relaxation of carriers that the clean core traps, in the dipole's cell, with a search for lower electronic states, in our DFT code, 10 runs (624 atoms): 137 to 560 s each on one H100.", "HSE06 single point of carriers that the clean core traps, in the dipole's cell, with a search for lower electronic states, in our DFT code, 3 runs (624 atoms): 194 to 217 s each on one H100.", "dielectric-dependent r²SCAN hybrid single point of the defect in the dipole's cell, with a search for lower electronic states, in our DFT code (623 atoms): 298 s on one H100.", "dielectric-dependent r²SCAN hybrid single point of the host alone in the dipole's cell, with a search for lower electronic states, in our DFT code (624 atoms): 301 s on one H100.", "r²SCAN relaxation of the host alone in the perfect supercell, with a search for lower electronic states, in our DFT code (576 atoms): 61 s on one H100.", "r²SCAN relaxation of the defect in the perfect supercell, with a search for lower electronic states, in our DFT code, 13 runs (575 atoms): 65 to 539 s each on one H100.", "HSE06 single point of the defect in the perfect supercell, with a search for lower electronic states, in our DFT code, 4 runs (575 atoms): 174 to 282 s each on one H100.", "HSE06 single point of the host alone in the perfect supercell, with a search for lower electronic states, in our DFT code (576 atoms): 135 s on one H200.", "dielectric-dependent r²SCAN hybrid single point of the defect in the perfect supercell, with a search for lower electronic states, in our DFT code (575 atoms): 250 s on one H100.", "dielectric-dependent r²SCAN hybrid single point of the host alone in the perfect supercell, with a search for lower electronic states, in our DFT code (576 atoms): 201 s on one H200."]}